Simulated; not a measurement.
{"molecule": "GaH3(C2H4)", "what": "The cross section and rate for the ionisation of (ethylene)trihydridogallium by electrons, with its polarisability, in the gas", "formula": "C2H7Ga", "ligands": {"C2H4": "ethylene"}, "about": "Each species is calculated as one molecule in vacuum, in its lowest form found. Molecules are chosen to fill series, and some have never been made.", "series": ["The ions of MH3(C2H4), in the gas", "The ions of Ga(C2H4)X3, in the gas", "The ions of GaH3L (L neutral), in the gas"], "method": {"structure": "The lowest form found of the neutral, a singlet, from starts that the learned potential OrbMol-v2 proposed. It was relaxed in ωB97X-D3(BJ), in PySCF.", "cross_section": "The binary-encounter-Bethe (BEB) model of Kim and Rudd (Phys. Rev. A 50, 3954), a formula with no fitted constant, on the binding and kinetic energies of Hartree–Fock orbitals from PySCF 2.15.1. Those are in def2-TZVP. The level with the largest share (99%) of the orbital that ωB97X-D3(BJ)'s ion lacks is moved to ωB97M-V's vertical ionisation energy, as is any that lies above that, and the others keep Hartree–Fock's energies, which are often too deep. The rates depend strongly on those levels, so they're rougher than the peak. It's the total over all the ions that a collision gives, but leaves out excitation followed by autoionisation. Orbitals of like energies are listed together. Atoms beyond Ne have that basis uncontracted, and SBKJC core potentials, after Huo and Kim (Chem. Phys. Lett. 319, 576). Ionisation from those cores is left out.", "on_G₀W₀'s_levels": "The same sum, on ωB97X-D3(BJ)'s orbitals in that basis, with their binding energies from PySCF's G₀W₀ (density-fitted, by analytic continuation), and with no level moved. Each estimates a band of the photoelectron spectrum, without spin–orbit coupling, though beyond about 20 eV a real band often breaks up into satellites. Levels that DFT puts deeper than 40 eV only keep DFT's energies, and are marked so. A level's make-up is Löwdin's, in the free atoms' orbitals.", "dipole_and_polarisability": "ωB97M-V without its VV10 term, in PySCF, with all electrons in x2c-TZVPPall and diffuse functions. The polarisability is the electronic part alone, from the dipole in small static fields."}, "checks_against_measurements": ["On 13 measured peak cross sections of main-group molecules (etchants, CO2 and halides of Si, Ga, Ge and Sn), BEB on Hartree–Fock's levels is off by a mean of 1.54 Å² (20.6%), and it misses the limits that were set beforehand (20% in values, 50% in their differences, and 85% of those with the right sign). Its mean signed error is -9.8%, and its largest is 3.71 Å². Its differences between related molecules are 38% off, and 10 of the 11 that are clearly not zero have the right sign. On those 13, BEB on G₀W₀'s levels is off by 22.7%, and misses the limits too. On 7 more (alcohols, oxides of nitrogen and C2H2), which are too few to judge, the two are off by 12.5% and 20.6%, or 16.1% and 19.5% with a rough value for SiMe4.", "The rates, and the cross sections away from the peak, aren't checked.", "On 240 measured photoelectron bands up to 20 eV, of 50 small closed-shell molecules with no metal (matched in order), G₀W₀ is off by a mean of 0.24 eV (1.6%) and at most 1.0 eV, which passes the limit of 3% that was set beforehand. On 58 measured first bands of closed shells, many with heavy atoms, G₀W₀ is off by a mean of 0.15 eV (1.3%) and at most 0.5 eV, which passes the limit of 3% that was set beforehand. Radicals' aren't checked.", "On 16 measured polarisabilities (of hydrides, halides, three metallocenes and OsO4), ωB97M-V is off by a mean of 0.31 Å³ (3.6%), which passes the limit of 6% that was set beforehand, as do its trends. It had no case like this one, so this counts as unchecked."], "vertical_ionisation_energy_eV": {"ωB97M-V": 10.47, "PBE0-D3(BJ)": 10.24, "r²SCAN-D4": 10.13, "B2GP-PLYP-D3(BJ)": 10.42, "CCSD(T)": 10.54}, "Hartree–Fock_orbitals_[binding_eV,kinetic_eV,electrons]": [[11.0, 21.0, 4, "moved to the ionisation energy"], [11.4, 27.3, 2], [14.8, 28.9, 2], [16.2, 16.9, 2], [17.1, 34.7, 2], [18.6, 25.5, 2], [22.6, 34.1, 2], [29.4, 46.0, 2], [31.1, 349.7, 10], [122.3, 166.8, 6], [178.3, 88.6, 2], [306.7, 435.9, 4]], "BEB_cross_section_Å²": {"12 eV": 0.521, "15 eV": 1.71, "20 eV": 3.8, "30 eV": 6.76, "50 eV": 9.08, "70 eV": 9.49, "100 eV": 9.15, "200 eV": 7.26, "500 eV": 4.38, "1000 eV": 2.73}, "its_peak": {"eV": 70, "Å²": 9.49}, "BEB_rate_coefficient_for_Maxwellian_electrons_m³_per_s": {"kT = 2 eV": {"value": 2.7e-16, "with_the_methods'_highest_and_lowest_ionisation_energies": [2.6e-16, 3.2e-16]}, "kT = 3 eV": {"value": 2.2e-15, "with_the_methods'_highest_and_lowest_ionisation_energies": [2.1e-15, 2.5e-15]}, "kT = 5 eV": {"value": 1.4e-14, "with_the_methods'_highest_and_lowest_ionisation_energies": [1.4e-14, 1.5e-14]}, "kT = 10 eV": {"value": 6.9e-14, "with_the_methods'_highest_and_lowest_ionisation_energies": [6.9e-14, 7.3e-14]}}, "on_G₀W₀'s_levels": {"G₀W₀_levels_[binding_eV,kinetic_eV,electrons,make-up]": [[10.7, 23.0, 4, "62% H 1s, 34% Ga 4p"], [11.3, 30.3, 2, "76% C 2p"], [14.0, 29.3, 2, "51% C 2p, 47% H 1s"], [15.5, 24.9, 2, "33% C 2p, 32% H 1s"], [15.6, 29.1, 2, "51% C 2p, 30% H 1s"], [17.3, 25.9, 2, "66% C 2p, 28% H 1s"], [20.5, 35.4, 2, "36% H 1s, 34% C 2s"], [25.5, 348.3, 10, "98% Ga 3d"], [25.7, 59.5, 2, "60% C 2s"], [104.6, 165.7, 6, "100% Ga 3p", "DFT's"], [155.4, 87.9, 2, "99% Ga 3s", "DFT's"], [280.6, 435.4, 4, "99% C 1s", "DFT's"]], "BEB_cross_section_Å²": {"12 eV": 0.43, "15 eV": 1.6, "20 eV": 3.84, "30 eV": 7.02, "50 eV": 9.5, "70 eV": 9.95, "100 eV": 9.63, "200 eV": 7.72, "500 eV": 4.71, "1000 eV": 2.95}, "its_peak": {"eV": 72, "Å²": 9.96}, "BEB_rate_coefficient_for_Maxwellian_electrons_m³_per_s": {"kT = 2 eV": 2.4e-16, "kT = 3 eV": 2.1e-15, "kT = 5 eV": 1.4e-14, "kT = 10 eV": 7.1e-14}, "agreement": "Its first level, at 10.66 eV, is 1% above ωB97M-V's vertical ionisation energy without its spin–orbit shift. Its peak is 5% above that on Hartree–Fock's levels, and its rate at kT = 3 eV is 5% below theirs."}, "in_ωB97M-V": {"dipole_moment_D": 2.36, "mean_polarisability_Å³": 9.12}, "atoms_in_ωB97X-D3(BJ)_Å": "Ga 0.000 0.000 0.000; H 0.270 -1.456 -0.519; H 1.157 0.796 0.701; H -1.237 0.780 -0.571; C -0.738 -1.255 2.158; C -1.487 -0.149 2.136; H -1.113 -2.202 1.786; H 0.263 -1.253 2.578; H -2.498 -0.157 1.746; H -1.120 0.791 2.535", "run_times": ["ωB97X-D3(BJ) relaxations of a neutral species, with its vibrations, and its single points in four functionals and with spin–orbit coupling, and its ions at that structure, its Hartree–Fock orbitals and its dipole in small fields, in PySCF (10 atoms): 350 s on 4 vCPUs (AMD EPYC).", "ωB97X-D3(BJ) single points of a neutral and its cation, with the neutral's Hartree–Fock orbitals and G0W0 levels, in PySCF (10 atoms): 53 s on 4 vCPUs (AMD EPYC)."]}